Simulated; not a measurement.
{"formula": "PdAuAl4", "space_group": "P4/mmm", "property": "Mössbauer parameters", "of": {"nucleus": "197Au"}, "method": {"name": "r²SCAN", "program": "dft", "known_error": "Those of linear gold(I) were 11 to 38% too small, and those of square-planar gold(III) up to 1.9 mm/s off, most of all where the measured one is near zero."}, "notes": ["Spin–orbit coupling is left out, which can move the gradients at and beside Au. In our tests it moved some heavy elements' by next to nothing, and Bi's in Bi₂Se₃ by over half.", "The line was fitted to shifts from −1.47 to +2.45 mm/s, so one outside that range may be further off."], "caution": "Some of these results are doubtful; see the notes after them.", "structure": {"cell": {"a": 4.211, "c": 5.973}, "sites": [["Pd", "1a", 0, 0, 0], ["Au", "1d", 0.5, 0.5, 0.5], ["Al", "4i", 0, 0.5, 0.2411]], "relaxed_in": "r²SCAN", "starting_structure": "a calculated one from the Alexandria database"}, "values": {"sites": {"Au": {"isomer_shift_mm_per_s": null, "quadrupole_splitting_mm_per_s": -0.17}}}, "ground_state": {"method": "r²SCAN", "program": "dft", "energy_above_hull_meV_per_atom": 12, "magnetic_order": "none"}, "notes_on_the_results": {"notes": ["The parameters are for atoms at rest. Velocities are for the γ ray of 77.3 keV. The splitting has the sign of eQVzz, for the ground level's tabulated quadrupole moment Q of +547 mb (Stone, IAEA, INDC(NDS)-0833, 2021).", "At Au the isomer shift comes out as +5.93 mm/s.", "At Au, a coarser mesh of k-points changes the quadrupole splitting by 0.09 mm/s.", "So its gradient, in 10²¹ V/m², isn't given as a value: Vzz = −1.62 along c and η = 0.", "By Löwdin's projections in the DFT code, Au's d orbitals hold 9.51 electrons, and dxy + dx²−y² − (dxz + dyz)/2 − dz² is +0.01, with z along the axis of Vzz. These counts move charge from anions to cations, so they compare only between sites with like neighbours, and to about 0.03 electron. A positive imbalance makes Vzz more positive, but uneven p orbitals, which aren't counted, often outweigh it.", "The isomer shift is against a source in Pt, from the density at the nucleus by a straight line that is fitted to the measured shifts of 12 sites. It misses those by nearly a fifth of their range, so the shift isn't given as a value."]}, "run_times": {"this_property": ["r²SCAN single point with electric field gradients (6 atoms, 3,600 k-points): 56 s on 4 vCPUs (Intel Xeon).", "r²SCAN single point with electric field gradients on a coarser k-mesh as a check (6 atoms, 1,694 k-points): 20 s on 4 vCPUs (Intel Xeon).", "r²SCAN single point (6 atoms, 810 k-points): 8 s on 4 vCPUs (AMD EPYC).", "Together these used 5.6 vCPU-minutes."]}}